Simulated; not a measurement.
{"formula": "Rb4MnBr6", "space_group": "R-3c", "property": "dielectric response", "method": {"name": "r²SCAN+U+rVV10 (U = 1.7 eV on Mn) finite displacements for the vibrations and the Born charges, by forces and Berry phases, and HSE06 perturbation theory for the electronic permittivity, at 0 K, in its magnetic order", "program": "dft", "known_error": "In our tests of this method on magnetic insulators in which HSE06 gave a value, most of them with a U, the electronic permittivity was typically 5% from the measured one (12 crystals, whose mean errors reached 10%), and the static one typically 7% (15, many measured at room temperature, whose mean errors reached 21%)."}, "notes": ["Perturbation theory here doesn't take r²SCAN with spin, so the electronic permittivity is HSE06's, on the same structure.", "The indices and the reflectance, at normal incidence, hold well below the gap and above the vibrations, and the polarisability is by Clausius and Mossotti's relation. A single permittivity is a mean over directions, and the single index and the reflectance follow from the mean electronic permittivity. The principal indices are listed lowest first, and the birefringence is their spread.", "Tensors have x along a and y in the plane of a and b, and a Born tensor is that of the atom at its site's listed position, with a row for each direction of the field. An element's sites are numbered in the structure's order.", "The listed frequencies are harmonic, at Γ and transverse, with each degenerate set given once. Stability away from Γ wasn't calculated.", "The remaining notes are on the crystal's structure and ground state.", "In our tests on five chlorides and bromides, the gap in r²SCAN with a U was up to 1.5 eV too narrow.", "r²SCAN+U+rVV10 can choose the wrong magnetic order, or give one to a crystal that really has none."], "caution": "The crystal's structure or ground state is in some doubt; see the notes after the results.", "structure": {"cell": {"a": 12.842, "c": 16.158}, "sites": [["Rb", "6a", 0, 0, 0.25], ["Rb", "18e", 0.3738, 0, 0.25], ["Mn", "6b", 0, 0, 0], ["Br", "36f", 0.028, 0.1865, 0.4024]], "relaxed_in": "r²SCAN+U+rVV10 (U = 1.7 eV on Mn)", "starting_structure": "a calculated one from the Materials Cloud three-dimensional crystals database, as copied in the data set Massive Atomic Diversity"}, "values": {"static_permittivity": 5.76, "electronic_permittivity": 2.76, "ionic_permittivity": 3.0, "refractive_index": 1.66, "principal_refractive_indices": [1.662, 1.662, 1.663], "birefringence": 0.002, "reflectance_below_the_gap": 0.062, "electronic_polarisability_Å3_per_formula_unit": 34.0, "static_permittivity_tensor": [[5.89, 0, 0], [0, 5.89, 0], [0, 0, 5.51]], "electronic_permittivity_tensor": [[2.76, 0, 0], [0, 2.76, 0], [0, 0, 2.77]], "born_charges_e": [{"site": "Rb1", "mean": 1.14, "tensor": [[0.94, 0, 0], [0, 0.94, 0], [0, 0, 1.56]]}, {"site": "Rb2", "mean": 1.2, "tensor": [[1.15, 0, 0], [0, 1.33, 0.17], [0, 0.16, 1.12]]}, {"site": "Mn", "mean": 2.27, "tensor": [[2.26, 0.04, 0], [-0.04, 2.26, 0], [0, 0, 2.28]]}, {"site": "Br", "mean": -1.17, "tensor": [[-1.03, 0.16, -0.13], [0.13, -1.29, 0.25], [-0.11, 0.23, -1.2]]}], "infrared_active_frequencies_cm-1": [50, 56, 56, 60, 67, 76, 85, 89, 91, 92, 100, 104, 112, 125, 144, 151, 155], "permittivity_that_each_adds": [0.09, 0.02, 0.0, 0.03, 0.42, 0.19, 0.56, 0.09, 0.1, 0.04, 0.15, 0.0, 0.21, 0.44, 0.39, 0.12, 0.14], "other_optical_frequencies_cm-1": [24, 46, 53, 54, 58, 58, 63, 67, 71, 73, 74, 77, 85, 88, 92, 96, 101, 103, 110, 116, 117, 132, 133, 136, 154], "highest_polar_longitudinal_frequency_cm-1": 175}, "ground_state": {"method": "r²SCAN+U+rVV10", "program": "dft", "energy_above_hull_meV_per_atom": 0, "magnetic_order": "antiferromagnetic", "kind_of_order_is_decided_in_this_method": false}, "notes_on_the_results": {"notes": ["Of the 3.00 that the ions add to the mean permittivity, 0.56 comes from the vibration at 85 cm⁻¹ (kinetic energy 58% Br and 40% Rb), 0.44 from that at 125 cm⁻¹ (44% Br, 40% Rb and 16% Mn) and 0.42 from that at 67 cm⁻¹ (63% Rb and 31% Br). The polar vibrations' mean frequency, weighted by what each adds and taken over inverse squares, is 93 cm⁻¹. That leaves out those under 56 cm⁻¹, which together add only 0.09.", "The lowest optical vibration's kinetic energy is 58% Rb and 42% Br, and the highest one's 72% Mn and 23% Br.", "The structure's symmetry forbids piezoelectricity.", "For comparison, the crystal was relaxed again and calculated wholly in PBEsol, with a U of 3.9 eV on Mn, without dispersion forces. Its volume there is 0.3% larger. Its gap on the k-mesh is then 3.57 eV. That gives a mean electronic permittivity of 2.96 and a static one of 6.76, with the lowest vibration at 23 cm⁻¹. That relaxation, and any run in PBEsol with phonons or Berry phases, count in this record's times, but not in its values.", "The remaining notes are on the crystal's structure and ground state.", "The magnetic order is undecided, since the lowest states are too close to rank with confidence. The spins lie 7.9 Å or more apart and hardly couple, so they would be paramagnetic at all but the lowest temperatures.", "The gap depends on the order: in r²SCAN+U+rVV10 and on the same k-points, another state, with a net moment of 5.0 μB per formula unit, has a gap that is 0.18 eV narrower."]}, "run_times": {"this_property": ["r²SCAN+U+rVV10 finite-difference Γ-point phonons with their ground state (22 atoms, 3×3×3 k-mesh, spin-polarised): 5.7 min on 16 vCPUs (AMD EPYC).", "r²SCAN+U+rVV10 single point with Berry-phase polarisation, 12 runs (22 atoms, 3×3×3 k-mesh, spin-polarised): 13 to 31 s each on 16 vCPUs, summing to 4.9 min.", "HSE06 single point (22 atoms, 4 k-points, spin-polarised): 17 s on 16 vCPUs (AMD EPYC).", "HSE06 DFPT permittivity and Born charges with their ground state (22 atoms, 4 k-points, further k-points of its own for the field's response, spin-polarised): 3.6 min on 32 vCPUs (AMD EPYC).", "PBEsol+U single point (22 atoms, 3×3×3 k-mesh, spin-polarised): 17 s on 4 vCPUs (AMD EPYC).", "PBEsol+U relaxation, 3 runs (22 atoms, spin-polarised): from 13 s (3×3×3 k-mesh, 4 steps) to 17 s (54 k-points, 2 steps) on 16 vCPUs (AMD EPYC), summing to 46 s.", "PBEsol+U single point with band energies, 3 runs (22 atoms, 54 k-points, spin-polarised): from 19 s (bands at 15 k-points) to 28 s (bands at 28 k-points) on 16 vCPUs (AMD EPYC), summing to 68 s.", "PBEsol+U DFPT Γ-point phonons, permittivity and Born charges with their ground state (22 atoms, 3×3×3 k-mesh, further k-points of its own for the field's response, spin-polarised): 2.1 min on 16 vCPUs (AMD EPYC).", "Together these used 5.9 vCPU-hours."]}}